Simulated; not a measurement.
{"material": "monolayer SnSe₂ on ZrC(100)", "family": "contacts to monolayer semiconductors", "design": {"channel": "SnSe2", "contact": "ZrC", "face": null}, "system": "monolayer SnSe₂ on ZrC(100)", "channel": "SnSe₂", "contact": "ZrC", "contact_structure": "rock salt", "contact_face": "(100)", "method": "One unstrained sheet on a slab of the contact, relaxed in r²SCAN+rVV10 by our DFT code, with 0.1 eV of Gaussian smearing, from a structure that the learned potential PET-MAD had chosen and relaxed. The Fermi level and the electrostatic potential are from r²SCAN+rVV10 single points in our DFT code. The work of separation is from r²SCAN+rVV10 single points on the whole and its two parts, in our DFT code. The free sheet's HSE06 band edges, from our DFT code, with corrections for spin–orbit coupling and the k-mesh from r²SCAN+rVV10 in VASP 6.6.1 (our patched build), are placed by the electrostatic potential at the sheet's innermost atoms. The values are the cells' weighted mean. The sheet can shift the work function even of this contact's underside, so that is taken from a single point on each bare slab, with the contact's atoms left in place, in r²SCAN+rVV10 in our DFT code. The change in the vacuum level is counted from that bare underside too, so it includes any change that the sheet makes by moving the contact's top atoms.", "check_against_measurements": {"summary": "Against published spectra of 18 monolayers on clean conductors (such as those of Bruix et al.), hole barriers were 0.20 eV off (root mean square, and 0.64 at worst), and the change from one channel to another 0.13 eV off, while three monolayer transistors' electron barriers (Xing et al. and Liu et al.) were 0.16 to 0.63 eV under the calculated ones. The change from one contact to another is much less sure: in those spectra it was 0.23 eV off, no better than predicting no change (0.20), and in devices, mostly of thicker flakes that were calculated as one sheet, it was 0.34 eV off against 0.42, a gain that rests on one laboratory's series, with only 5 of 14 large calculated changes measured at half their size or more. One more measured contact gave no result, as its relaxation didn't settle. A later comparison, with one spectrum each of MoSSe, WSSe, PtTe₂, phosphorene, arsenene and PbI₂ (such as that of Sakano et al.), was worse: their hole barriers were 0.38 eV off (0.73 for phosphorene), and a change of channel 0.41 eV, against 0.73 for predicting none. Beyond those, only the dichalcogenides of Mo and W, PtSe₂, InSe and GaSe were compared. The other properties, the metallic compounds and most of the other contacts weren't.", "properties": {"electron barrier": {"bar": "missed, with an error of 0.23 eV in a change of contact in spectra, against 0.20 for predicting no change, though it met the bar in devices and, over all the spectra, for a change of channel", "least_change_taken_as_resolved": "0.45 eV"}, "hole barrier": {"bar": "missed, with an error of 0.23 eV in a change of contact in spectra, against 0.20 for predicting no change, though it met the bar in devices and, over all the spectra, for a change of channel", "least_change_taken_as_resolved": "0.45 eV"}}, "failed": {"a barrier's change between two contacts, against spectra": "an error in a change of 0.23 eV, against a bar of 0.40 and 0.20 for predicting no change, though it beat that against devices"}}, "limits": "This is an ideal, clean and static contact to an undoped sheet, unlike a metal that is evaporated straight onto one. The free sheet's edges are moved rigidly, which leaves out the contact's screening of the gap and the mixing of their states. Barriers read from transistors can be far lower. Only pure Fe, Co and Ni have spin, and no charge density wave is looked for, though a contact's free top layer can relax into one. A thin slab's work function and the change in its vacuum level swing with its thickness, and the sheet can settle differently on each slab. Here the two slabs' changes are 0.10 eV apart (2.5% of the work function).", "caution": "Some of these results are doubtful; see the notes after them.", "definitions": "The electron barrier is the sheet's conduction edge less the Fermi level, and the hole barrier the Fermi level less its valence edge. The spacing is between the two facing planes of atoms. The work of separation parts the two without letting either relax.", "free_sheet": {"structure": "1T", "lattice_A": [3.816, 3.816], "ionisation_energy_eV": 6.482, "electron_affinity_eV": 5.047}, "values": {"electron_barrier_eV": 0.009, "hole_barrier_eV": 1.426, "work_function_of_slab_underside_eV": 4.016, "vacuum_level_change_on_adding_sheet_eV": 1.024, "rigid_work_of_separation_J_per_m2": 0.902, "spacing_between_outer_planes_A": 2.839}, "cells": [{"contact_thickness": "4 planes", "contact_strains": [0.0041, -0.0062], "area_A2": 88.29, "weight": 0.5, "values": {"electron_barrier_eV": -0.005, "hole_barrier_eV": 1.44, "work_function_of_slab_underside_eV": 3.952, "vacuum_level_change_on_adding_sheet_eV": 1.074, "rigid_work_of_separation_J_per_m2": 0.912, "spacing_between_outer_planes_A": 2.84}, "largest_force_eV_per_A": 0.039, "structure_from_learned_potential": {"cell_A": [[0.0, 6.61, 0.0], [-13.357, -3.305, 0.0], [0.0, 0.0, 27.092]], "symbols": ["Sn", "Se", "Se", "Sn", "Se", "Se", "Sn", "Se", "Se", "Sn", "Se", "Se", "Sn", "Se", "Se", "Sn", "Se", "Se", "Sn", "Se", "Se", "Zr", "Zr", "Zr", "Zr", "Zr", "Zr", "Zr", "Zr", "C", "C", "C", "C", "C", "C", "C", "C", "Zr", "Zr", "Zr", "Zr", "Zr", "Zr", "Zr", "Zr", "C", "C", "C", "C", "C", "C", "C", "C", "Zr", "Zr", "Zr", "Zr", "Zr", "Zr", "Zr", "Zr", "C", "C", "C", "C", "C", "C", "C", "C", "Zr", "Zr", "Zr", "Zr", "Zr", "Zr", "Zr", "Zr", "C", "C", "C", "C", "C", "C", "C", "C"], "positions_A": [[-11.918, 5.452, 18.492], [-11.883, 7.64, 20.092], [-9.991, 6.558, 16.898], [-8.058, 5.453, 18.496], [-8.097, 7.642, 20.092], [-6.199, 6.579, 16.9], [-9.989, 8.735, 18.524], [-9.989, 10.97, 20.03], [-8.039, 9.911, 16.832], [-4.221, 5.462, 18.526], [-4.296, 7.669, 20.084], [-2.409, 6.594, 16.878], [-6.21, 8.757, 18.534], [-6.147, 10.98, 20.061], [-4.217, 9.901, 16.878], [-0.411, 5.451, 18.539], [-0.475, 7.676, 20.058], [1.419, 6.606, 16.83], [-2.399, 8.768, 18.519], [-2.326, 10.971, 20.086], [-0.427, 9.886, 16.9], [0.008, 0.001, 14.041], [-3.329, 0.001, 14.046], [-6.672, 0.001, 14.046], [-10.015, 0.002, 14.043], [-0.0, 3.306, 14.045], [-3.344, 3.306, 14.045], [-6.682, 3.306, 14.041], [-10.016, 3.307, 14.034], [-11.684, -1.64, 13.981], [-1.668, 1.657, 13.985], [-5.011, 1.648, 13.985], [-8.349, 1.639, 13.98], [-11.683, 1.638, 13.98], [-1.664, 4.952, 13.985], [-5.008, 4.961, 13.985], [-8.349, -1.64, 13.982], [-11.687, 1.652, 11.701], [-1.67, 4.957, 11.701], [-5.009, 4.957, 11.701], [-8.348, -1.652, 11.701], [-11.687, -1.652, 11.701], [-1.67, 1.652, 11.701], [-5.009, 1.652, 11.701], [-8.348, 1.652, 11.701], [-10.018, 3.305, 11.719], [0.0, 6.61, 11.719], [-3.339, 0.0, 11.719], [-6.678, 0.0, 11.719], [-10.018, 0.0, 11.719], [0.0, 3.305, 11.719], [-3.339, 3.305, 11.719], [-6.678, 3.305, 11.719], [-10.018, 0.0, 9.372], [0.0, 3.305, 9.372], [-3.339, 3.305, 9.372], [-6.678, 3.305, 9.372], [-10.018, 3.305, 9.372], [0.0, 0.0, 9.372], [-3.339, 0.0, 9.372], [-6.678, 0.0, 9.372], [-8.348, 1.652, 9.326], [-11.687, 1.652, 9.326], [-1.67, 4.957, 9.326], [-5.009, 4.957, 9.326], [-8.348, -1.652, 9.326], [-11.687, -1.652, 9.326], [-1.67, 1.652, 9.326], [-5.009, 1.652, 9.326], [-8.348, -1.652, 7.069], [-11.687, -1.652, 7.069], [-1.67, 1.652, 7.069], [-5.009, 1.652, 7.069], [-8.348, 1.652, 7.069], [-11.687, 1.652, 7.069], [-1.67, 4.957, 7.069], [-5.009, 4.957, 7.069], [-6.678, 0.0, 7.0], [-10.018, 0.0, 7.0], [-13.357, 0.0, 7.0], [-3.339, 3.305, 7.0], [-6.678, 3.305, 7.0], [-10.018, 3.305, 7.0], [-13.357, -3.305, 7.0], [-3.339, 0.0, 7.0]]}, "structure_after_dft": {"cell_A": [[0.0, 6.61, 0.0], [-13.357, -3.305, 0.0], [0.0, 0.0, 27.092]], "symbols": ["Sn", "Se", "Se", "Sn", "Se", "Se", "Sn", "Se", "Se", "Sn", "Se", "Se", "Sn", "Se", "Se", "Sn", "Se", "Se", "Sn", "Se", "Se", "Zr", "Zr", "Zr", "Zr", "Zr", "Zr", "Zr", "Zr", "C", "C", "C", "C", "C", "C", "C", "C", "Zr", "Zr", "Zr", "Zr", "Zr", "Zr", "Zr", "Zr", "C", "C", "C", "C", "C", "C", "C", "C", "Zr", "Zr", "Zr", "Zr", "Zr", "Zr", "Zr", "Zr", "C", "C", "C", "C", "C", "C", "C", "C", "Zr", "Zr", "Zr", "Zr", "Zr", "Zr", "Zr", "Zr", "C", "C", "C", "C", "C", "C", "C", "C"], "positions_A": [[-11.915, 5.421, 18.448], [-11.891, 7.587, 20.078], [-9.99, 6.53, 16.876], [-8.06, 5.422, 18.454], [-8.091, 7.592, 20.078], [-6.193, 6.557, 16.882], [-9.993, 8.71, 18.522], [-9.988, 10.966, 20.011], [-8.034, 9.891, 16.812], [-4.222, 5.433, 18.497], [-4.296, 7.636, 20.063], [-2.409, 6.575, 16.862], [-6.218, 8.731, 18.514], [-6.148, 10.96, 20.038], [-4.217, 9.878, 16.867], [-0.406, 5.423, 18.514], [-0.472, 7.655, 20.033], [1.419, 6.587, 16.805], [-2.398, 8.738, 18.493], [-2.328, 10.938, 20.065], [-0.434, 9.858, 16.881], [0.016, 0.003, 14.042], [-3.32, 0.0, 14.041], [-6.668, -0.0, 14.034], [-10.017, 0.0, 14.03], [-0.009, 3.305, 14.033], [-3.358, 3.305, 14.041], [-6.696, 3.308, 14.043], [-10.019, 3.31, 14.037], [-11.684, -1.638, 13.985], [-1.666, 1.66, 13.996], [-5.008, 1.658, 13.998], [-8.349, 1.652, 13.992], [-11.686, 1.651, 13.991], [-1.67, 4.962, 13.998], [-5.012, 4.964, 13.997], [-8.351, -1.639, 13.986], [-11.687, 1.652, 11.709], [-1.67, 4.957, 11.709], [-5.009, 4.957, 11.709], [-8.348, -1.652, 11.709], [-11.687, -1.652, 11.709], [-1.67, 1.652, 11.709], [-5.009, 1.652, 11.709], [-8.348, 1.652, 11.709], [-10.018, 3.305, 11.711], [0.0, 6.61, 11.711], [-3.339, 0.0, 11.711], [-6.678, 0.0, 11.711], [-10.018, 0.0, 11.711], [0.0, 3.305, 11.711], [-3.339, 3.305, 11.711], [-6.678, 3.305, 11.711], [-10.018, 0.0, 9.377], [0.0, 3.305, 9.377], [-3.339, 3.305, 9.377], [-6.678, 3.305, 9.377], [-10.018, 3.305, 9.377], [0.0, 0.0, 9.377], [-3.339, 0.0, 9.377], [-6.678, 0.0, 9.377], [-8.348, 1.652, 9.333], [-11.687, 1.652, 9.333], [-1.67, 4.957, 9.333], [-5.009, 4.957, 9.333], [-8.348, -1.652, 9.333], [-11.687, -1.652, 9.333], [-1.67, 1.652, 9.333], [-5.009, 1.652, 9.333], [-8.348, -1.652, 7.083], [-11.687, -1.652, 7.083], [-1.67, 1.652, 7.083], [-5.009, 1.652, 7.083], [-8.348, 1.652, 7.083], [-11.687, 1.652, 7.083], [-1.67, 4.957, 7.083], [-5.009, 4.957, 7.083], [-6.678, 0.0, 7.028], [-10.018, 0.0, 7.028], [-13.357, 0.0, 7.028], [-3.339, 3.305, 7.028], [-6.678, 3.305, 7.028], [-10.018, 3.305, 7.028], [-13.357, -3.305, 7.028], [-3.339, 0.0, 7.028]]}}, {"contact_thickness": "5 planes", "contact_strains": [0.0041, -0.0062], "area_A2": 88.29, "weight": 0.5, "values": {"electron_barrier_eV": 0.024, "hole_barrier_eV": 1.411, "work_function_of_slab_underside_eV": 4.081, "vacuum_level_change_on_adding_sheet_eV": 0.975, "rigid_work_of_separation_J_per_m2": 0.893, "spacing_between_outer_planes_A": 2.838}, "largest_force_eV_per_A": 0.009, "structure_from_learned_potential": {"cell_A": [[0.0, 6.61, 0.0], [-13.357, -3.305, 0.0], [0.0, 0.0, 29.46]], "symbols": ["Sn", "Se", "Se", "Sn", "Se", "Se", "Sn", "Se", "Se", "Sn", "Se", "Se", "Sn", "Se", "Se", "Sn", "Se", "Se", "Sn", "Se", "Se", "Zr", "Zr", "Zr", "Zr", "Zr", "Zr", "Zr", "Zr", "C", "C", "C", "C", "C", "C", "C", "C", "Zr", "Zr", "Zr", "Zr", "Zr", "Zr", "Zr", "Zr", "C", "C", "C", "C", "C", "C", "C", "C", "Zr", "Zr", "Zr", "Zr", "Zr", "Zr", "Zr", "Zr", "C", "C", "C", "C", "C", "C", "C", "C", "Zr", "Zr", "Zr", "Zr", "Zr", "Zr", "Zr", "Zr", "C", "C", "C", "C", "C", "C", "C", "C", "Zr", "Zr", "Zr", "Zr", "Zr", "Zr", "Zr", "Zr", "C", "C", "C", "C", "C", "C", "C", "C"], "positions_A": [[-11.919, 5.456, 20.86], [-11.883, 7.643, 22.46], [-9.992, 6.561, 19.266], [-8.059, 5.456, 20.865], [-8.098, 7.646, 22.46], [-6.2, 6.582, 19.269], [-9.99, 8.739, 20.89], [-9.99, 10.972, 22.397], [-8.039, 9.914, 19.201], [-4.222, 5.466, 20.895], [-4.297, 7.673, 22.453], [-2.411, 6.598, 19.247], [-6.21, 8.761, 20.902], [-6.147, 10.984, 22.429], [-4.216, 9.905, 19.248], [-0.411, 5.454, 20.906], [-0.476, 7.679, 22.426], [1.417, 6.609, 19.199], [-2.4, 8.772, 20.888], [-2.326, 10.975, 22.455], [-0.428, 9.889, 19.269], [0.006, 0.001, 16.404], [-3.331, 0.0, 16.409], [-6.674, 0.0, 16.409], [-10.016, 0.001, 16.406], [-0.001, 3.305, 16.408], [-3.345, 3.305, 16.408], [-6.683, 3.306, 16.404], [-10.017, 3.307, 16.396], [-11.685, -1.64, 16.351], [-1.669, 1.657, 16.356], [-5.012, 1.648, 16.356], [-8.35, 1.639, 16.351], [-11.684, 1.639, 16.35], [-1.665, 4.952, 16.356], [-5.009, 4.961, 16.356], [-8.35, -1.64, 16.352], [-11.687, 1.652, 14.065], [-1.67, 4.957, 14.065], [-5.009, 4.957, 14.065], [-8.348, -1.652, 14.065], [-11.687, -1.652, 14.065], [-1.67, 1.652, 14.065], [-5.009, 1.652, 14.065], [-8.348, 1.652, 14.065], [-10.018, 3.305, 14.086], [0.0, 6.61, 14.086], [-3.339, 0.0, 14.086], [-6.678, 0.0, 14.086], [-10.018, 0.0, 14.086], [0.0, 3.305, 14.086], [-3.339, 3.305, 14.086], [-6.678, 3.305, 14.086], [-10.018, 0.0, 11.715], [0.0, 3.305, 11.715], [-3.339, 3.305, 11.715], [-6.678, 3.305, 11.715], [-10.018, 3.305, 11.715], [0.0, 0.0, 11.715], [-3.339, 0.0, 11.715], [-6.678, 0.0, 11.715], [-8.348, 1.652, 11.701], [-11.687, 1.652, 11.701], [-1.67, 4.957, 11.701], [-5.009, 4.957, 11.701], [-8.348, -1.652, 11.701], [-11.687, -1.652, 11.701], [-1.67, 1.652, 11.701], [-5.009, 1.652, 11.701], [-8.348, -1.652, 9.377], [-11.687, -1.652, 9.377], [-1.67, 1.652, 9.377], [-5.009, 1.652, 9.377], [-8.348, 1.652, 9.377], [-11.687, 1.652, 9.377], [-1.67, 4.957, 9.377], [-5.009, 4.957, 9.377], [-6.678, 0.0, 9.34], [-10.018, 0.0, 9.34], [-13.357, 0.0, 9.34], [-3.339, 3.305, 9.34], [-6.678, 3.305, 9.34], [-10.018, 3.305, 9.34], [-13.357, -3.305, 9.34], [-3.339, 0.0, 9.34], [-6.678, 3.305, 7.078], [-10.018, 3.305, 7.078], [-13.357, 3.305, 7.078], [-3.339, 0.0, 7.078], [-6.678, 0.0, 7.078], [-10.018, 0.0, 7.078], [-13.357, 0.0, 7.078], [-3.339, 3.305, 7.078], [-5.009, 4.957, 7.0], [-8.348, -1.652, 7.0], [-11.687, -1.652, 7.0], [-1.67, 1.652, 7.0], [-5.009, 1.652, 7.0], [-8.348, 1.652, 7.0], [-11.687, 1.652, 7.0], [-1.67, 4.957, 7.0]]}, "structure_after_dft": {"cell_A": [[0.0, 6.61, 0.0], [-13.357, -3.305, 0.0], [0.0, 0.0, 29.46]], "symbols": ["Sn", "Se", "Se", "Sn", "Se", "Se", "Sn", "Se", "Se", "Sn", "Se", "Se", "Sn", "Se", "Se", "Sn", "Se", "Se", "Sn", "Se", "Se", "Zr", "Zr", "Zr", "Zr", "Zr", "Zr", "Zr", "Zr", "C", "C", "C", "C", "C", "C", "C", "C", "Zr", "Zr", "Zr", "Zr", "Zr", "Zr", "Zr", "Zr", "C", "C", "C", "C", "C", "C", "C", "C", "Zr", "Zr", "Zr", "Zr", "Zr", "Zr", "Zr", "Zr", "C", "C", "C", "C", "C", "C", "C", "C", "Zr", "Zr", "Zr", "Zr", "Zr", "Zr", "Zr", "Zr", "C", "C", "C", "C", "C", "C", "C", "C", "Zr", "Zr", "Zr", "Zr", "Zr", "Zr", "Zr", "Zr", "C", "C", "C", "C", "C", "C", "C", "C"], "positions_A": [[-11.914, 5.401, 20.807], [-11.892, 7.565, 22.438], [-9.99, 6.517, 19.237], [-8.061, 5.402, 20.812], [-8.09, 7.569, 22.438], [-6.191, 6.538, 19.24], [-9.993, 8.691, 20.884], [-9.988, 10.949, 22.372], [-8.042, 9.874, 19.17], [-4.222, 5.412, 20.854], [-4.297, 7.614, 22.421], [-2.404, 6.556, 19.22], [-6.219, 8.709, 20.871], [-6.148, 10.937, 22.395], [-4.221, 9.859, 19.225], [-0.406, 5.402, 20.872], [-0.472, 7.633, 22.391], [1.426, 6.57, 19.163], [-2.399, 8.716, 20.85], [-2.327, 10.914, 22.423], [-0.435, 9.84, 19.24], [0.012, 0.002, 16.403], [-3.324, -0.001, 16.401], [-6.671, -0.001, 16.396], [-10.017, -0.0, 16.391], [-0.006, 3.304, 16.395], [-3.354, 3.304, 16.401], [-6.692, 3.307, 16.403], [-10.018, 3.309, 16.402], [-11.685, -1.638, 16.345], [-1.667, 1.66, 16.356], [-5.008, 1.657, 16.357], [-8.348, 1.65, 16.351], [-11.686, 1.65, 16.351], [-1.669, 4.961, 16.357], [-5.011, 4.964, 16.357], [-8.35, -1.639, 16.346], [-11.687, 1.652, 14.069], [-1.67, 4.957, 14.069], [-5.009, 4.957, 14.069], [-8.348, -1.652, 14.069], [-11.687, -1.652, 14.069], [-1.67, 1.652, 14.069], [-5.009, 1.652, 14.069], [-8.348, 1.652, 14.069], [-10.018, 3.305, 14.079], [0.0, 6.61, 14.079], [-3.339, 0.0, 14.079], [-6.678, 0.0, 14.079], [-10.018, 0.0, 14.079], [0.0, 3.305, 14.079], [-3.339, 3.305, 14.079], [-6.678, 3.305, 14.079], [-10.018, 0.0, 11.724], [0.0, 3.305, 11.724], [-3.339, 3.305, 11.724], [-6.678, 3.305, 11.724], [-10.018, 3.305, 11.724], [0.0, 0.0, 11.724], [-3.339, 0.0, 11.724], [-6.678, 0.0, 11.724], [-8.348, 1.652, 11.704], [-11.687, 1.652, 11.704], [-1.67, 4.957, 11.704], [-5.009, 4.957, 11.704], [-8.348, -1.652, 11.704], [-11.687, -1.652, 11.704], [-1.67, 1.652, 11.704], [-5.009, 1.652, 11.704], [-8.348, -1.652, 9.38], [-11.687, -1.652, 9.38], [-1.67, 1.652, 9.38], [-5.009, 1.652, 9.38], [-8.348, 1.652, 9.38], [-11.687, 1.652, 9.38], [-1.67, 4.957, 9.38], [-5.009, 4.957, 9.38], [-6.678, 0.0, 9.339], [-10.018, 0.0, 9.339], [-13.357, 0.0, 9.339], [-3.339, 3.305, 9.339], [-6.678, 3.305, 9.339], [-10.018, 3.305, 9.339], [-13.357, -3.305, 9.339], [-3.339, 0.0, 9.339], [-6.678, 3.305, 7.09], [-10.018, 3.305, 7.09], [-13.357, 3.305, 7.09], [-3.339, 0.0, 7.09], [-6.678, 0.0, 7.09], [-10.018, 0.0, 7.09], [-13.357, 0.0, 7.09], [-3.339, 3.305, 7.09], [-5.009, 4.957, 7.036], [-8.348, -1.652, 7.036], [-11.687, -1.652, 7.036], [-1.67, 1.652, 7.036], [-5.009, 1.652, 7.036], [-8.348, 1.652, 7.036], [-11.687, 1.652, 7.036], [-1.67, 4.957, 7.036]]}}], "notes_on_the_results": {"notes": ["in the slab's own method the sheet's conduction edge lies at −0.18 eV from the Fermi level, so with 0.1 eV of smearing electrons enter that band and hold the Fermi level there; the electron barrier uses HSE06's edge with its spin–orbit shift, which lies at +0.19 eV from that one", "some of the sheet's atoms lie about a bond's length from the contact's, so mixed states may lie in its gap"]}, "run_times": ["starting structure from the learned potential PET-MAD, 2 runs (85 to 101 atoms): 51 to 53 s each on 16 vCPUs (AMD EPYC).", "r²SCAN+rVV10 relaxation in our DFT code (85 atoms): 273 s on 16 vCPUs (AMD EPYC).", "r²SCAN+rVV10 single point in our DFT code, 2 runs (85 to 101 atoms): 108 to 145 s each on 60 vCPUs (AMD EPYC).", "r²SCAN+rVV10 single points on the whole and its two parts in our DFT code (85 atoms): 251 s on 16 vCPUs (AMD EPYC).", "r²SCAN+rVV10 relaxation in our DFT code (101 atoms): 124 s on 60 vCPUs (AMD EPYC).", "r²SCAN+rVV10 single points on the whole and its two parts in our DFT code (101 atoms): 269 s on 60 vCPUs (Intel Xeon).", "single point in r²SCAN+rVV10, in our DFT code, 2 runs (64 to 80 atoms): 42 to 66 s each on 16 vCPUs (AMD EPYC)."]}